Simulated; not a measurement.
{"material": "amorphous Ge₄₅Sb₁₆Te₃₉", "family": "selector and phase-change alloys", "design": {"base": "Ge", "second": "Sb", "second_percent": 16, "third": "Te", "third_percent": 39, "fourth": null, "fourth_percent": 0}, "nominal_atomic_percent": {"Ge": 45.0, "Sb": 16.0, "Te": 39.0}, "method": "One cell of this glass, which learned potentials quenched from the melt and DFT then relaxed. One cell's values scatter about the glass's. The melts were cooled under a load, which was chosen to bring six trial glasses near their measured densities. So fast a quench leaves more disorder than a real glass has, and the composition may really crystallise or unmix. VASP then calculated the cells in r²SCAN+rVV10 at one k-point, without spin. A cell counts as relaxed if no force is over 0.15 eV/Å. A learned potential proposes how the ions follow a strain or a field, and directions in which it slides are pinned. That can leave one cell's modulus a fifth too high. The moduli are Voigt's averages, an upper bound. Neighbours are counted within 0.4 Å of the sum of their covalent radii but not across four-membered rings, and their means are over the atoms. The mean bond length averages each kind of bond's median. The formation energy is from the elements' crystals and molecules, whose runs had their own cutoff and k-meshes, with no correction. The electrons' responses are plain r²SCAN's. The spectrum is of independent electrons on a finer mesh, with the empty bands raised by HSE06's shift. Tauc's line is fitted where α is 100,000 to 400,000 per cm. The index is at 1550 nm, from that spectrum alone. The index leaves out the defects' absorption, below the Tauc gap or under 0.25 eV in r²SCAN. A nearly gapless cell's index can be a fifth from the others'.", "check_against_measurements": {"summary": "Against measurements on chalcogenide films and glasses, this method's mean error, and its root-mean-square error in a change, were: density 3% low and 4% (32 cases, and 1 with no value); Young's modulus 14% low and 20% (32 cases); index 7% high and 11% (18 cases); dielectric constant κ 4% high and 24% (8 cases, and 2 with no value); Tauc gap 22% low and 29% (27 cases). Over amorphous materials of all sorts, they were 1% high and 2% for 50 bond lengths, and 1% high and 13% for 53 coordination numbers. Between like materials the Tauc gap did no better than predicting no change. There were too few cases to judge dielectric constant κ. No formation energy or thermal conductivity was compared.", "properties": {"density": {"bar": "met", "least_change_taken_as_resolved": "10%"}, "Young's modulus": {"bar": "missed, with an error in a change of 20%, against a bar of 13% and 44% for predicting no change", "least_change_taken_as_resolved": "22%"}, "refractive index": {"bar": "missed, with an error in a change of 11%, against a bar of 3.5% and 22% for predicting no change", "least_change_taken_as_resolved": "13%"}, "mean bond length": {"bar": "missed, with an error in a change of 2.7% among films, against a bar of 2% and 22% for predicting no change", "least_change_taken_as_resolved": "4%"}, "mean coordination number": {"bar": "missed, with an error in a change of 13% (15% among films), against a bar of 10% and 69% for predicting no change", "least_change_taken_as_resolved": "17%"}}, "failed": {"Tauc gap, between like materials": "an error in a change of 29%, against a bar of 9% and 24% for predicting no change"}}, "atoms_in_the_cell": {"Ge": 45, "Sb": 16, "Te": 39}, "density_g_per_cm3": 5.528, "youngs_modulus_gpa": 30.365, "mean_coordination": 3.1, "mean_bond_length_angstrom": 2.683, "formation_energy_ev_per_atom": 0.084, "bulk_modulus_gpa": 23.787, "shear_modulus_gpa": 11.794, "failures": [], "structure_from_the_learned_potential": {"cubic_cell_side_angstrom": 14.569, "positions_angstrom": {"Ge": [[0.2, 9.386, 2.44], [14.068, 2.872, 4.818], [7.559, 2.74, 10.693], [6.273, 0.651, 10.026], [4.461, 5.538, 5.526], [6.582, 0.34, 3.591], [7.701, 11.919, 9.382], [0.301, 11.646, 11.221], [2.331, 14.214, 8.855], [7.437, 7.602, 7.676], [5.074, 9.537, 10.345], [7.816, 7.412, 13.872], [1.66, 9.82, 7.97], [1.618, 3.455, 3.612], [5.907, 5.874, 13.537], [4.564, 5.717, 1.026], [13.349, 4.526, 6.516], [3.89, 1.617, 8.809], [13.755, 4.128, 8.917], [14.389, 7.975, 13.044], [1.529, 7.228, 7.916], [13.949, 7.109, 3.213], [7.491, 2.722, 6.486], [0.704, 0.106, 2.103], [7.535, 3.601, 2.052], [7.481, 4.117, 12.734], [4.298, 4.886, 9.898], [13.543, 1.721, 9.579], [13.866, 11.757, 5.408], [0.427, 6.103, 9.862], [2.143, 6.001, 0.625], [13.947, 11.255, 0.944], [7.807, 9.804, 13.068], [0.024, 14.552, 8.192], [13.538, 12.54, 9.274], [5.063, 3.575, 2.107], [7.454, 7.84, 3.576], [1.504, 5.848, 2.988], [11.824, 12.232, 1.812], [4.005, 3.437, 4.337], [5.55, 13.092, 13.398], [11.694, 5.268, 9.972], [13.741, 10.447, 13.157], [3.278, 5.486, 7.698], [7.45, 11.682, 2.753]], "Sb": [[1.415, 2.483, 1.096], [11.081, 1.036, 8.753], [14.379, 1.166, 12.101], [9.631, 11.59, 14.184], [6.425, 11.152, 6.314], [3.328, 12.151, 7.493], [2.87, 2.885, 11.018], [11.268, 4.978, 14.463], [13.813, 0.033, 5.597], [4.083, 1.396, 0.926], [5.063, 8.098, 2.228], [1.229, 5.578, 12.534], [11.123, 13.118, 10.256], [11.398, 6.23, 3.628], [3.193, 7.514, 4.31], [10.737, 4.737, 6.07]], "Te": [[8.699, 2.022, 3.792], [1.907, 9.645, 10.637], [6.756, 4.548, 9.001], [2.001, 8.662, 0.512], [4.833, 8.829, 7.552], [5.122, 11.041, 3.724], [8.491, 6.109, 1.659], [1.803, 14.441, 4.515], [14.172, 7.013, 6.106], [10.182, 2.765, 10.747], [9.006, 9.777, 1.902], [4.986, 12.25, 9.771], [5.112, 1.529, 5.804], [7.861, 0.315, 7.904], [8.296, 13.117, 4.793], [10.383, 6.662, 8.025], [12.599, 7.424, 0.487], [12.221, 14.022, 12.715], [1.445, 10.403, 4.553], [1.964, 3.207, 7.517], [7.051, 5.813, 5.427], [7.935, 9.326, 10.411], [12.308, 3.667, 2.874], [1.973, 13.695, 11.498], [7.747, 13.481, 11.713], [13.426, 10.424, 7.735], [13.009, 7.671, 10.557], [4.892, 2.114, 12.854], [11.295, 10.096, 12.346], [13.262, 4.122, 12.642], [11.827, 10.815, 4.081], [1.541, 12.69, 0.638], [8.481, 2.442, 14.476], [12.678, 0.14, 2.17], [5.308, 10.387, 13.487], [9.492, 6.034, 12.313], [4.293, 6.826, 11.671], [7.365, 13.518, 0.91], [8.682, 9.514, 6.181]]}}, "structure_relaxed_by_dft": {"cubic_cell_side_angstrom": 14.521, "positions_angstrom": {"Ge": [[0.116, 9.34, 2.399], [13.891, 2.755, 4.619], [7.471, 2.859, 10.738], [6.158, 0.812, 10.14], [4.463, 5.473, 5.543], [6.647, 14.457, 3.685], [7.639, 12.215, 9.45], [0.315, 11.526, 11.157], [2.254, 14.248, 8.839], [7.427, 7.56, 7.629], [5.146, 9.402, 10.074], [7.894, 7.659, 13.838], [1.815, 9.889, 7.805], [1.575, 3.444, 3.613], [6.015, 5.961, 13.698], [4.595, 5.629, 1.122], [13.274, 4.496, 6.305], [3.768, 1.727, 8.921], [14.0, 4.03, 8.662], [14.314, 7.898, 13.081], [1.461, 7.314, 7.874], [13.942, 7.085, 3.294], [7.287, 2.671, 6.359], [0.618, 0.093, 2.13], [7.525, 3.309, 2.106], [7.56, 4.235, 12.788], [4.205, 5.026, 9.995], [13.473, 1.719, 9.475], [13.691, 11.57, 5.349], [0.527, 6.038, 9.86], [2.205, 6.029, 0.707], [13.787, 11.221, 0.896], [7.593, 9.805, 12.666], [14.452, 14.406, 8.156], [13.435, 12.439, 9.279], [5.053, 3.447, 2.193], [7.56, 7.617, 3.524], [1.539, 5.846, 3.06], [11.6, 12.122, 1.738], [3.94, 3.361, 4.382], [5.673, 13.226, 13.719], [11.757, 5.174, 9.637], [13.632, 10.365, 13.056], [3.281, 5.625, 7.724], [8.112, 11.45, 2.948]], "Sb": [[1.386, 2.453, 1.098], [10.981, 1.137, 8.7], [14.349, 1.174, 12.02], [9.49, 11.361, 13.854], [6.582, 11.277, 6.327], [3.476, 12.308, 7.433], [2.728, 3.029, 11.161], [11.223, 4.921, 14.402], [13.547, 14.364, 5.615], [4.008, 1.316, 0.947], [5.139, 7.981, 2.286], [1.29, 5.534, 12.657], [11.02, 13.145, 10.227], [11.326, 6.327, 3.49], [3.258, 7.527, 4.364], [10.632, 4.751, 5.897]], "Te": [[8.65, 1.829, 3.958], [1.96, 9.579, 10.488], [6.575, 4.581, 8.986], [1.961, 8.686, 0.491], [4.841, 8.838, 7.399], [5.505, 11.1, 3.7], [8.458, 5.694, 1.724], [1.639, 14.438, 4.596], [14.0, 7.078, 6.052], [10.094, 2.863, 10.723], [8.962, 9.229, 1.314], [4.879, 12.172, 9.85], [4.907, 1.422, 5.894], [7.746, 0.43, 7.999], [8.569, 13.14, 5.1], [10.35, 6.678, 7.892], [12.446, 7.406, 0.416], [12.101, 14.115, 12.668], [1.421, 10.531, 4.38], [1.948, 3.31, 7.486], [7.06, 5.731, 5.454], [7.993, 9.514, 10.073], [12.185, 3.717, 2.669], [1.967, 13.599, 11.446], [7.715, 13.644, 11.856], [13.376, 10.317, 7.727], [12.942, 7.486, 10.53], [4.825, 2.157, 12.867], [11.257, 10.074, 11.996], [13.281, 4.049, 12.632], [11.675, 10.603, 3.981], [1.472, 12.645, 0.662], [8.459, 2.324, 14.364], [12.531, 0.061, 2.247], [5.234, 10.559, 13.374], [9.437, 6.148, 12.252], [4.23, 6.883, 11.911], [7.733, 13.437, 1.126], [8.762, 9.508, 6.272]]}}, "run_times": ["melt and quench on a learned NEP in LAMMPS, and an anneal on PET-MAD-S 1.6, 6 runs (100 atoms): 759 to 1,251 s each on 4 vCPUs (AMD EPYC, Intel Xeon).", "r²SCAN+rVV10 relaxation in VASP, 6 runs (100 atoms): 444 to 1,188 s each on 16 vCPUs (AMD EPYC, Intel Xeon).", "r²SCAN response to a field in VASP, with no result: 141 s on 16 vCPUs (AMD EPYC).", "r²SCAN+rVV10 elastic constants in VASP, 6 runs (100 atoms): 819 to 1,759 s each on 16 vCPUs (AMD EPYC, Intel Xeon).", "HSE06 levels in VASP, 4 runs (100 atoms): 229 to 374 s each on 16 vCPUs (AMD EPYC).", "r²SCAN optical spectrum in VASP, 4 runs (100 atoms): 385 to 942 s each on 16 vCPUs (AMD EPYC, Intel Xeon).", "r²SCAN response to a field in VASP, 3 runs (100 atoms): 2,440 to 5,066 s each on 16 vCPUs (AMD EPYC, Intel Xeon).", "r²SCAN+rVV10 force constants in VASP, 3 runs (100 atoms): 629 to 816 s each on 16 vCPUs (AMD EPYC, Intel Xeon)."]}